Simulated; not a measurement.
{"property": "capture of carriers at a defect's level", "host": "zinc-blende GaP", "formula": "GaP", "space_group": "F-43m", "defect": "Cl on a site of P", "symbol": "Cl_P", "level": "(+1/0)", "series": ["Capture at the levels of Cl_P in zinc-blende GaP", "Capture at the (+1/0) level of Cl_P in zinc-blende GaP, alone and with a neighbouring defect", "Capture at the (+1/0) level of defects on a site of P in zinc-blende GaP", "Capture at the (+1/0) level of Cl on an anion's site, in several hosts"], "method": "Every value is calculated by DFT, and not measured, in our plane-wave PAW DFT code. Each is under its method's name: the screened hybrid HSE06; DD-r²SCAN, which is r²SCAN with a share of 1/ε∞ = 0.107 of unscreened exact exchange; the middle-range hybrid HISS; or plain r²SCAN, whose gap is too narrow. The cell has 216 sites, on r²SCAN's lattice, with one mean-value k-point and smooth cutoffs centred on 390 eV (HSE06 and HISS) and 360 eV (DD-r²SCAN and r²SCAN). Each charge's start came from a search of many sites, shapes and spins in r²SCAN and HSE06. HSE06 relaxed those starts. To find two states that a downhill path joins, one charge's structure is then given the other charge and relaxed. Each method relaxed both states at those spins, and followed each along the line through the minima, with closed shells kept unpolarised. Lower electronic states were searched for at both minima's structures, and not at the other points. The points take a looser SCF tolerance than the default, which moved a test's energy by under 0.2 meV. Where the carrier leaves its orbital on the defect, the difference of the two curves is extended as a straight line. Levels have Kumagai and Oba's correction (Phys. Rev. B 89, 195205), and count from that method's own band edges. The ions beyond the cell are added, as a second vibration that a point charge displaces, to the relaxation energies, Huang–Rhys factors, light, barriers and cross-sections. Cross-sections follow Alkauskas, Yan and Van de Walle (Phys. Rev. B 90, 075202), on each method's anharmonic curves. All take HSE06's electron–phonon coupling with the bands within 26 meV of the edge, uncorrected for the cell's charge, and a point charge's Sommerfeld factor at HSE06's harmonic mean mass. That analysis is by our own code. There is no spin–orbit coupling, dispersion term, vibrational entropy or narrowing of the gap by vibrations.", "lab_check": {"result": "This kind missed most of the marks that were set before it was compared with measurements. Only its levels passed. The figures are HSE06's, mostly for Si, Ge and GaN, and no gate oxide or silicon nitride was checked.", "levels": "Passed in HSE06 and DD-r²SCAN, and missed in the other two. 55 of 57 were found, and missed by 0.13 eV on average (10% of the gap), and by up to 0.67. DD-r²SCAN's missed by 0.13, HISS's by 0.18 and r²SCAN's by 0.28. Differences within a host missed by 0.14 eV, which is 90% of their mean size, though those over 0.2 eV had the right sign in 93% of pairs. The only three in oxides (Ga₂O₃ and ZnO) were all about 0.4 eV too shallow (34 to 71% of their depth). HSE06's gaps of GaN and AlN are 8% too narrow, and the other hybrids' 5 to 16% too wide. Oxides' gaps may be further off.", "relaxation_energies": "Missed. 20 were too large by 0.17 eV on average (53% of the measured mean), as an offset and not a factor, and the other hybrids' were larger still. In GaN about 0.07 eV of that comes from how the measured ones are defined. Changes within a host were good to 28%, and those over 0.1 eV had the right sign in 96% of pairs. Ten phonon energies were 37% too low, largely as they leave out the ions beyond the cell.", "light": "Missed. All 16 energies were too low, by 0.45 eV on average (17%; DD-r²SCAN's missed by 12% and HISS's by 11%) and by up to 1.3 in ZnO, though changes over 0.2 eV within a host all had the right sign. Ten widths in GaN were within 11% on average, but their order was unreliable.", "cross_sections": "Missed badly. 30 of 44 got a value. The 16 that release under three times their relaxation energy were off by a median factor of 10, and by up to 10⁵. The other 14 were off by a median factor of about 6,000, and by up to 10¹⁰ or more, nearly all too low, as were all 7 at attractive centres.", "barriers": "Missed. The cross-sections' own had a value for only 11, which missed by 0.02 eV on average, or as much as their size. Of the 16 classical barriers on the curves, 8 were under 0.1 eV, and the rest were 0.12 to 2.3 eV. So a high barrier or a small cross-section here doesn't show that the real capture is slow."}, "known_error": "A random sample, of 69 levels of 25 defects, was repeated in HSE06 in a cell about twice as large, at one k-point. In gaps over 2 eV the levels moved by 0.3% of the gap on average, the relaxation energies by 1.5% of their mean and the barriers by 5% of theirs. In narrower gaps those were 1.3%, 7% and 27%, the last mostly in a few cases. Cross-sections typically moved under twofold, but at worst by over 10⁵ (in Ge). By the later, fuller set of those repeats, about one in nine distances between the minima, and one in seven Huang–Rhys factors, moved by 10% or more. Searching 26 crossings in all coordinates changed their barriers by about 20% of their mean, and lowered 5 by over 0.1 eV. In a small cell, VASP's HSE06 repeated 172 sums of the two relaxation energies to 0.3% of their mean in the wider gaps, and to 0.5% in the narrower. In one more it ended in another electronic state, and was 55% higher. A barrier that rests on an extended curve is rough. Searching 47 defects again, with three times the random moves, found a state that was over 0.1 eV lower at 5 of their 154 stable charges (3%), all in oxides.", "definitions": "Q is the mass-weighted distance along the straight line from the higher charge's minimum (x = 0) to the lower's (x = 1). A charge's relaxation energy is its energy at the other's structure above its own minimum. Its phonon energy is from the cell's curvature along Q about that minimum, and its Huang–Rhys factor counts the phonons in its relaxation. A barrier on the curves is the least classical energy at which the two states meet, with the carrier at its band's edge. Tunnelling or a crossing off the line can make a real activation energy far lower, and a repulsive centre's field adds to it. Marcus's is (released − λ)²/4λ, for the mean relaxation energy λ, where the two are within twofold. A capture is inverted if it releases more than the final charge's relaxation energy. Light's energies are vertical ones, between the level and that band's edge. They're given where they lie in the gap and both charges keep the carrier on the defect, and don't show that it glows. A width is at half height, for a Gaussian. It takes one vibration along the line for all those in the cell, and so is narrower than they would give wherever soft and stiff ones both take part. A cross-section is for direct capture by many phonons alone, into one final structure, and is the coefficient over √(3kT/m), with the density-of-states mass. It leaves out capture through excited or hydrogen-like states, other vibrations, Auger capture and light, so a real one can be far larger. The carrier is taken to be in its band, though many oxides trap holes by themselves. A host's atom between the sites, with an empty site beside it, has sometimes just swung aside by about 1 Å, with its bonds whole. A small v is a vacancy.", "notes_with_values_in_HSE06_unless_they_name_another_method": ["Some of these results are doubtful; see the notes after them."], "band_gap_eV": {"HSE06": 2.26, "DD-r²SCAN": 2.35, "HISS": 2.54, "r²SCAN": 1.85}, "level_above_valence_band_eV": {"HSE06": 1.46, "DD-r²SCAN": 1.5, "HISS": 1.78, "r²SCAN": 1.24}, "distance_between_the_minima_u½Å": {"HSE06": 12.53, "DD-r²SCAN": 12.5, "HISS": 12.44, "r²SCAN": 12.47}, "longest_move_of_an_atom_Å": {"HSE06": 0.94, "DD-r²SCAN": 0.93, "HISS": 0.93, "r²SCAN": 0.93}, "part_of_each_relaxation_energy_from_ions_beyond_the_cell_eV": 0.02, "states": [{"charge": 1, "net_spin_μB": 1, "structure_in_HSE06": "One Cl lies on a 4-fold site of P, with 4 Ga at 2.61 to 2.68 Å.", "relaxation_is_a_rough_one_from_an_extended_curve_in": "DD-r²SCAN and r²SCAN", "relaxation_energy_eV": {"HSE06": 1.38, "DD-r²SCAN": 1.41, "HISS": 1.58, "r²SCAN": 1.36}, "phonon_energy_meV": {"HSE06": 13, "DD-r²SCAN": 13, "HISS": 14, "r²SCAN": 13}, "Huang_Rhys_factor": {"HSE06": 110.0, "DD-r²SCAN": 110.0, "HISS": 110.0, "r²SCAN": 100.0}}, {"charge": 0, "net_spin_μB": 0, "structure_in_HSE06": "One Cl lies 0.96 Å from a 4-fold site of P, with 4 Ga at 2.37 to 2.91 Å. Of the host's other atoms, these have drawn together: Ga–Ga from 3.86 to 2.72 Å.", "relaxation_energy_eV": {"HSE06": 0.56, "DD-r²SCAN": 0.54, "HISS": 0.53, "r²SCAN": 0.41}, "phonon_energy_meV": {"HSE06": 19, "DD-r²SCAN": 19, "HISS": 19, "r²SCAN": 18}, "Huang_Rhys_factor": {"HSE06": 29.0, "DD-r²SCAN": 28.0, "HISS": 27.0, "r²SCAN": 22.0}}], "electron_capture": {"reaction": "Cl_P(+1) + e⁻ → Cl_P(0)", "centre": "attractive", "energy_released_eV": {"HSE06": 0.8, "DD-r²SCAN": 0.85, "HISS": 0.76, "r²SCAN": 0.61}, "barrier_on_the_curves_eV": {"HSE06": "not found, as the level stops moving", "DD-r²SCAN": "not found, as the level stops moving", "HISS": "not found, as the level stops moving", "r²SCAN": "not found, as the level stops moving"}, "emitted_light_eV": {"HSE06": 0.24, "DD-r²SCAN": 0.31, "HISS": 0.23, "r²SCAN": 0.19}, "absorbed_light_that_frees_the_carrier_eV": {"HSE06": 2.18, "HISS": 2.34}, "no_cross_section": "The curves give none."}, "hole_capture": {"reaction": "Cl_P(0) + h⁺ → Cl_P(+1)", "centre": "neutral", "energy_released_eV": {"HSE06": 1.46, "DD-r²SCAN": 1.5, "HISS": 1.78, "r²SCAN": 1.24}, "barrier_rests_on_an_extended_curve_in": "HSE06, DD-r²SCAN, HISS and r²SCAN", "barrier_on_the_curves_eV": {"HSE06": 0.0, "DD-r²SCAN": 0.0, "HISS": 0.02, "r²SCAN": 0.01}, "emitted_light_eV": {"HSE06": 0.08, "HISS": 0.2}, "absorbed_light_that_frees_the_carrier_eV": {"HSE06": 2.02, "DD-r²SCAN": 2.04, "HISS": 2.31, "r²SCAN": 1.66}, "direct_multiphonon_cross_section_at_300_K_cm²": {"HSE06": 9.9e-15, "DD-r²SCAN": 8.4e-15, "HISS": 5.2e-15, "r²SCAN": 7.4e-15}, "its_range_among_the_hybrids_in_decades": 0.3, "in_HSE06": {"coupling_eV_per_u½Å": 0.003, "coupling_taken_at": "Cl_P(+1)", "Sommerfeld_factor_at_300_K": 1.0, "coefficient_at_300_K_cm³_per_s": 1.4e-07, "cross_section_cm²": {"150 K": 1.6e-14, "450 K": 7e-15}, "its_activation_energy_near_300_K_eV": -0.02}}, "agreement_between_methods": {"the_level_lies": {"in the gap's upper half": "HSE06, DD-r²SCAN, HISS and r²SCAN"}, "the_electron's_capture_is": {"inverted": "HSE06, DD-r²SCAN, HISS and r²SCAN"}, "the_hole's_capture_is": {"inverted": "HSE06, DD-r²SCAN and HISS", "not inverted": "r²SCAN"}, "range_of_λ_among_the_hybrids_as_percent_of_its_mean": 8}, "atoms_in_HSE06": {"orbital_that_takes_the_carrier": "By Löwdin's projections at x = 0.5 and one k-point, which can make like atoms differ, it has 22% on Ga3 (mostly p), 22% on Ga4 (mostly p) and 8% on Cl1 (mostly s), and 7% on the half of the atoms that is furthest from the defect.", "bonds_and_near_distances_that_change_most_Å_from_+1_to_0": ["Ga4–Ga3 4.347 → 2.721", "P3–Ga4 2.310 → 2.654", "Ga3–P1 2.310 → 2.654", "Ga2–Cl1 2.670 → 2.368", "Ga3–Cl1 2.673 → 2.915", "Ga1–Cl1 2.607 → 2.369"], "columns": "atom | place at x = 0, in Å from the defect's middle | move to x = 1, in Å | moments at x = 0 and 1, in μB | Bader charges likewise", "nearest_atoms": ["Cl1 | 0.00 0.00 0.00 | -0.03 -0.94 -0.02 | 0.06 0.00 | -0.70 -0.72", "Ga1 | 1.50 -1.50 1.51 | 0.06 -0.18 0.06 | 0.06 0.00 | 0.99 1.05", "Ga2 | -1.55 -1.51 -1.55 | -0.06 -0.17 -0.06 | 0.09 0.00 | 0.95 1.04", "Ga3 | 1.52 1.56 -1.55 | -0.58 0.08 0.57 | 0.09 0.00 | 0.95 0.73", "Ga4 | -1.56 1.56 1.52 | 0.57 0.08 -0.58 | 0.09 0.00 | 0.95 0.73", "P1 | 2.72 0.01 -2.77 | -0.24 0.13 0.24 | 0.01 0.00 | -0.96 -0.94", "P2 | 2.72 2.77 0.00 | 0.00 0.06 0.03 | 0.01 0.00 | -0.96 -0.97", "P3 | -2.77 0.01 2.73 | 0.24 0.13 -0.24 | 0.01 0.00 | -0.96 -0.94", "P4 | -0.01 2.77 2.73 | 0.03 0.06 -0.01 | 0.01 0.00 | -0.96 -0.97", "P5 | -2.77 2.77 -0.04 | 0.00 0.06 -0.03 | 0.01 0.00 | -0.96 -0.97"]}, "curves_in_HSE06": {"columns": "x | Q in u½Å | the cell's energy in eV above its own minimum, of Cl_P(+1) | of Cl_P(0). Brackets mark a point that the curve leaves out, as one charge's electrons are changing their state there or before it, and a dash one that wasn't obtained.", "points": ["-0.79 | -9.94 | 2.596 | 3.004", "-0.59 | -7.37 | 1.402 | 1.871", "-0.39 | -4.94 | 0.612 | 1.121", "-0.23 | -2.83 | 0.192 | 0.724", "0.00 | 0.00 | 0.000 | 0.537", "0.12 | 1.57 | 0.046 | 0.565", "0.25 | 3.13 | 0.153 | 0.628", "0.38 | 4.70 | 0.268 | 0.657", "0.50 | 6.27 | 0.381 | 0.599", "0.62 | 7.83 | 0.519 | 0.450", "0.75 | 9.40 | 0.715 | 0.254", "0.88 | 10.97 | 0.993 | 0.078", "1.00 | 12.53 | 1.357 | 0.000", "1.18 | 14.74 | (1.869) | 0.249", "1.26 | 15.83 | – | 0.643", "1.36 | 17.08 | – | 1.463", "1.45 | 18.19 | – | 2.683"]}, "host_crystal": {"primitive_cell_Å": ["2.7260 -2.7260 0.0000", "-2.7260 0.0000 -2.7260", "2.7260 2.7260 0.0000"], "supercell_matrix": [[-3, -6, -3], [-3, 0, 3], [-3, 0, -3]], "nearest_image_Å": 16.4, "means_over_directions_in_r²SCAN": {"optical_permittivity": 9.38, "static_permittivity": 11.4, "mean_longitudinal_optical_phonon_meV": 49}, "masses_of_one_band_and_valley_in_HSE06": {"electron": {"density_of_states": 0.38, "harmonic_mean": 0.3}, "hole": {"density_of_states": 0.66, "harmonic_mean": 0.23}}}, "notes_on_the_results": {"notes_with_values_in_HSE06_unless_they_name_another_method": ["Cl_P(+1) is never the lowest charge (a negative U), by at least 0.09 eV: +2 and 0 are equal at 1.55 eV from the valence band's edge.", "In HSE06, DD-r²SCAN, HISS and r²SCAN the level stops moving along the line before it reaches the conduction band. An excited state, which an extended curve may follow, or other motions could still take it there, so this doesn't show that electrons are captured slowly.", "In HSE06, DD-r²SCAN, HISS and r²SCAN a curve has a hump between the minima, so the straight line is a poor path, and its barriers, phonon energies and cross-sections may be far off.", "In this host bonds that should be equal can come out slightly unequal. "]}, "run_times": ["HSE06 relaxation and search for lower electronic states in our DFT code, 3 runs (216 atoms): 30 to 66 s each on one H100.", "HSE06 in our DFT code: both charges' relaxations, the points of both curves, and the searches for lower electronic states (216 atoms): 338 s on one H100.", "HSE06 relaxation of the perfect supercell, and band edges in the primitive cell, in our DFT code (216 atoms): 19 s on one H100.", "HSE06 electron–phonon couplings with the band edges in our DFT code (216 atoms): 390 s on one H100.", "DD-r²SCAN in our DFT code: both charges' relaxations, the points of both curves, and the searches for lower electronic states (216 atoms): 324 s on one H100.", "DD-r²SCAN relaxation of the perfect supercell, and band edges in the primitive cell, in our DFT code (216 atoms): 23 s on one H200.", "HISS in our DFT code: both charges' relaxations, the points of both curves, and the searches for lower electronic states (216 atoms): 405 s on one H100.", "HISS relaxation of the perfect supercell, and band edges in the primitive cell, in our DFT code (216 atoms): 27 s on one H100.", "r²SCAN in our DFT code: both charges' relaxations, the points of both curves, and the searches for lower electronic states (216 atoms): 2,114 s on 32 vCPUs (AMD EPYC 9755).", "r²SCAN relaxation of the perfect supercell, and band edges in the primitive cell, in our DFT code (216 atoms): 112 s on 32 vCPUs (Intel Xeon)."]}